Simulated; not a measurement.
{"formula": "Mg3NiRh2Zn3", "space_group": "P-62m", "property": "optical response and colour of a metal", "method": {"name": "r²SCAN", "program": "dft", "known_error": "In our tests on 21 metals, its reflectance near 633 nm missed the measured one by 4 percentage points in the median, but by 19 to 28 in copper, TiN and AuAl₂, and in an earlier test by 38 in VN."}, "notes": ["The spectrum is that of independent particles, without local fields or spin–orbit coupling. The free electrons' damping isn't calculated, but taken as 0.1 eV. The transitions between bands are smeared by 0.1 eV, and their lifetimes, which would smooth peaks and dips, are left out.", "A reflectance is a flat surface's at normal incidence, and the colour is that of its mirror reflection in daylight. They and ε are means over polarisations. The film is free-standing and has that mean ε, and the sunlight is AM1.5G. The sphere is far smaller than the wavelength, and a value for a range is a mean over photon energy.", "The lowest plasmon is taken as the first energy at which ε₁ rises through zero with an ε₂ under 2, or under 5 if that zero is sharp. The strongest peak of energy loss can lie far higher. Over 8 eV ε₁ often grazes zero, so the plasmon can be many eV wide, and another zero could have counted. Its energy hasn't been tested against measurement."], "values": {"unscreened_plasma_energy_of_free_electrons_eV": 5.31, "least_unscreened_plasma_energy_over_polarisations_eV": 4.3, "polarisation_of_plasmon_and_onset": "across c", "lowest_plasmon_eV": 13.44, "interband_onset_eV": null, "reflectance_percent": {"450 nm": 56, "550 nm": 58, "633 nm": 62, "650 nm": 62}, "permittivity_at_633_nm": {"ε1": -8.5, "ε2": 16}, "interband_ε2": {"0.5 eV": 88, "0.75 eV": 48, "1 eV": 34, "1.25 eV": 25, "1.5 eV": 22, "2 eV": 15, "3 eV": 12, "5 eV": 4.5}, "plasmonic_quality_−ε1/ε2_at_633_nm": 0.52, "colour_CIELAB": {"L*": 81, "a*": 3, "b*": 2, "C*": 4}, "sunlight_absorbed_by_an_opaque_piece_percent": 34, "daylight_through_a_10_nm_film_percent": 29, "width_of_hyperbolic_range_eV": 0.0, "absorption_of_a_small_sphere_in_water_um2_per_um3": {"400 to 700 nm": 17, "700 to 1350 nm": 4.4}, "mean_interband_ε2_from_800_to_2500_nm": 40}, "structure": {"cell": {"a": 7.2, "c": 2.968}, "sites": [["Mg", "3f", 0.3828, 0, 0], ["Ni", "1a", 0, 0, 0], ["Rh", "2d", "1/3", "2/3", 0.5], ["Zn", "3g", 0.7194, 0, 0.5]], "relaxed_in": "r²SCAN", "starting_structure": "a calculated one from the Alexandria database"}, "ground_state": {"method": "r²SCAN", "program": "dft", "energy_above_hull_meV_per_atom": 92, "magnetic_order": "none"}, "notes_on_the_results": {"notes": ["The free electrons' plasma energy is 5.31 eV (5.8 across c and 4.3 along c). The plasmon is given for light polarised across c, where the crystal conducts best. That polarisation's ε₁ first rises through zero at 6.88 eV, but with an ε₂ of 3.3 that is too damped to count as a plasmon. With such a loss a zero counts only if its width is under a fifth of its energy, and this one's width is 3.83 eV. The lowest zero that is sharp, or has little loss, is the plasmon at 13.44 eV.", "For light polarised across c, the ε₂ of the transitions between bands is already over 1 at 0.3 eV, the lowest energy that is looked at, so no onset is given. A clear window, in which it stays under 1 just above the plasmon, is looked for only where the plasmon lies under 5 eV.", "At 633 nm, by axis, ε is −13 + 17i across c and −0.14 + 15i along c. Depending on the polarisation, it reflects 69% across c and 49% along c, a contrast of 20 points.", "The absorption of a small sphere of it in water has no strong, clear peak between 0.5 and 5 eV, but rises to 119 μm² per μm³ by 5 eV. The sphere's plasmon needs ε₁ near −3.5 and a small ε₂.", "From 1.98 eV to 2.73 eV, ε₁ is negative for one polarisation and positive for another, and that is the widest of several such stretches. But to count as hyperbolic it has to be larger in size than ε₂ in both, and no such range is 0.05 eV wide. Within that stretch it comes nearest at 2.52 eV, where ε is −7.2 + 13i across c and 4.1 + 15i along c."]}, "run_times": {"this_property": ["r²SCAN single point with independent-particle optics (9 atoms, 540 k-points, 118 bands, k·p interpolation between the k-points): 95 s on 4 vCPUs (AMD EPYC)."]}}